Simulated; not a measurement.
{"formula": "Ba2UCd2As4", "space_group": "C2/m", "property": "orbital make-up of the electronic states", "method": {"name": "r²SCAN+rVV10, with Löwdin's projections of the states", "program": "our DFT code", "known_error": "In our tests on 61 crystals, our DFT code and VASP agreed within 0.05 eV on a centre and 1 point on a share nine times in ten, but another choice of orbitals often changes a share by 10 to 60% of itself, and typically moves a centre by 0.1 eV, or by 0.3 for an early metal's d and 0.7 for a metal's p."}, "notes": ["Our DFT code projects the states on free atoms' orbitals, made orthogonal by Löwdin's method, and our own script averages over energy, so counts and shares are approximate.", "A shell's centre is the mean energy of the middle 80% of its filled states, over all its element's atoms, and its marks are the means around their 10% and 90% points. Its count includes its share of the bonds, so a formally empty shell has one too.", "In our tests against measurement (in arXiv:1505.05245 and arXiv:2007.11150), r²SCAN put the d states of Zn and Cd 1.6 to 3.2 eV too high.", "Energies are from the Fermi level, and states are counted down to −12 eV, or −17 for Ba 5p, U 6d, Cd 4d, As 4s and As 4p. A shell may have gaps between its marks, so its centre is a mean and needn't be a level. Weight in a distant band can pull a mark far out, and the centre too.", "In reality the 5f states of U are much changed by spin–orbit coupling and by correlation, which are left out, so their figures are only a rough guide.", "Densities of states are of both spins, and are converged to about 5%, except beside narrow peaks and in dips. Those at the Fermi level are averaged over about 0.1 eV, so beside a steep edge they take in its tail.", "The rest of the states lies in shells that aren't named, such as most elements' outer s, or in no orbital, as between the atoms. Most metals' empty p shells aren't projected on, so their neighbours' counts and shares take in part of that weight.", "The empty d shell of Ba is projected on for the shares, and not for the counts.", "The d shells of Ba and U are wide enough to take in part of the neighbours' states, so their weight in the filled states and at the Fermi level can be too high.", "These states are calculated without spin–orbit coupling, which would split Ba 5p.", "The remaining notes are on the crystal's structure and ground state.", "A partly filled 5f shell has several states in r²SCAN, and a calculation can end in one that is up to 0.1 eV per atom above the lowest, with another gap and another ranking of the magnetic orders. In our tests, r²SCAN's volumes for metals with moments on uranium ran from 4% too small to 7% too large.", "DFT can miss strong correlation in the 5f bands of uranium, so the real states at the Fermi level may be quite different.", "r²SCAN+rVV10 can give a metal moments that are too large, or that the real one lacks, and can choose the wrong order."], "caution": "The crystal's structure or ground state is in some doubt; see the notes after the results.", "values": {"filled_shells": {"Ba 5p": {"electrons_per_atom": 6.0, "centre_eV": -13.98, "lower_mark_eV": -14.3, "upper_mark_eV": -13.4}, "U 6d": {"electrons_per_atom": 2.6, "centre_eV": null, "lower_mark_eV": null, "upper_mark_eV": -1.6}, "U 5f": {"electrons_per_atom": 3.0, "centre_eV": -0.87, "lower_mark_eV": -2.0, "upper_mark_eV": -0.2}, "Cd 4d": {"electrons_per_atom": 10.0, "centre_eV": -9.26, "lower_mark_eV": -10.1, "upper_mark_eV": -8.8}, "As 4s": {"electrons_per_atom": 1.7, "centre_eV": -10.57, "lower_mark_eV": -11.5, "upper_mark_eV": -7.5}, "As 4p": {"electrons_per_atom": 4.3, "centre_eV": -2.4, "lower_mark_eV": -4.7, "upper_mark_eV": -1.2}}, "states_at_the_fermi_level_per_eV_per_atom": 0.21, "mean_states_per_eV_per_atom_in_ranges_from_the_fermi_level": {"−1.5 to 0 eV": 0.45, "−0.3 to 0 eV": 0.2, "0 to 0.3 eV": 0.2, "0 to 1.5 eV": 0.58}, "shares_at_the_fermi_level_percent": {"U 5f": 68, "As 4p": 14, "Ba 5d": 8, "U 6d": 6, "As 4s": 1, "the rest": 3}, "states_at_the_fermi_level_per_eV_per_atom_of_its_element": {"Ba 5d": 0.071, "U 6d": 0.1, "U 5f": 1.26, "Cd 4d": 0.002, "As 4s": 0.003, "As 4p": 0.066}}, "structure": {"cell": {"a": 15.759, "b": 4.32, "c": 7.776, "beta": 109.88}, "sites": [["Ba", "4i", 0.1308, 0, 0.5707], ["U", "2a", 0, 0, 0], ["Cd", "4i", 0.3245, 0, 0.008], ["As", "4i", 0.2021, 0, 0.2081], ["As", "4i", 0.491, 0, 0.2457]], "relaxed_in": "r²SCAN+rVV10", "starting_structure": "a calculated one from the Alexandria database"}, "ground_state": {"method": "r²SCAN+rVV10", "program": "our DFT code", "energy_above_hull_meV_per_atom": 0, "magnetic_order": "antiferromagnetic"}, "notes_on_the_results": {"notes": ["Part of U 6d lies far down, among the s bands, which pull its lower mark down to −10.7 eV, and can pull its centre too, which comes out at −3.80 eV, so neither is given as a value.", "Within 1.5 eV of the Fermi level the density of states, per eV and atom and averaged over about 0.1 eV, is highest (1.55) at the upper end of that range. Within 1.5 eV of the Fermi level it is lowest (0.043) at −0.50 eV.", "The remaining notes are on the crystal's structure and ground state.", "The ground state's moments on uranium are the spins alone, without the orbital moments that spin–orbit coupling brings. The real moments on uranium, and their order, may be quite different, and in many such metals they vanish."]}, "run_times": {"this_property": ["Our DFT code, r²SCAN+rVV10 single point with density of states, 2 runs (18 atoms, 9×9×9 k-mesh, 16×16×16 k-mesh for the density of states, spin-polarised): 23 to 25 min each on 16 vCPUs (AMD EPYC).", "Of these, the runs added for the analysis of the shells (methods run: r²SCAN+rVV10) used 6.2 vCPU-hours.", "Of these, the runs added for the analysis of the Fermi level (methods run: r²SCAN+rVV10) used 6.6 vCPU-hours.", "A calculation may also rest on runs that weren't added for it."]}}